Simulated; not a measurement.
{"formula": "SrS", "space_group": "Pm-3m", "property": "refractive index and optical absorption", "method": {"name": "r²SCAN by independent particles, moved to HSE06's gap, without excitons, local fields, phonons or spin–orbit coupling", "program": "dft", "known_error": "In our tests on 54 crystals with direct gaps over 1.2 eV, it missed the refractive index measured below the gap by 3% on average, while Abbe numbers were about a quarter too high, and absorption near the edge was often only half the measured."}, "notes": ["The onsets share the error of HSE06's gap. In our tests on 150 semiconductors to which it gave 1 to 4 eV, HSE06 missed the measured gap by 0.3 eV on average, and was up to about 1 eV too narrow in ionic ones.", "The remaining notes are on the crystal's structure and ground state.", "A real form can lie above another if it is made at high pressure or temperature. DFT can also misrank two forms, as r²SCAN puts rutile above anatase, and hcp Co above bcc.", "The gap in r²SCAN is typically 20 to 30% too narrow, by our tests."], "values": {"refractive_index_at_long_wavelengths": 2.27, "electronic_permittivity": 5.16, "refractive_index_at_589_nm": 2.39, "abbe_number": 13, "onset_of_direct_absorption_at_1_per_μm_eV": 3.09, "onset_above_band_gap_eV": 0.36, "onset_of_direct_absorption_at_10_per_μm_eV": 3.41, "direct_absorption_at_589_nm_per_μm": 0, "efficiency_of_an_ideal_solar_cell_0.5_μm_thick_by_direct_absorption_percent": 3.1}, "measured": ["Measured on SrS (rock-salt, Fm-3m): electronic permittivity 4.4.", "Measured on SrS (Fm-3m): refractive index 2.107 (at 589 nm, tabulated sodium D-line value).", "Measured on SrS (Fm-3m): refractive index 2.107 (at 589 nm, 298 K)."], "structure": {"cell": {"a": 3.652}, "sites": [["Sr", "1a", 0, 0, 0], ["S", "1b", 0.5, 0.5, 0.5]], "relaxed_in": "r²SCAN", "starting_structure": "a calculated one from the Materials Project"}, "ground_state": {"method": "r²SCAN", "program": "dft", "energy_above_hull_meV_per_atom": 302, "magnetic_order": "none"}, "notes_on_the_results": {"notes": ["Every transition is moved up by 0.45 eV, which makes the least direct gap 2.85 eV, as in HSE06. The band gap in HSE06 is 2.74 eV, and without phonons nothing is absorbed between the two.", "The transition across r²SCAN's least direct gap, at M, is forbidden or nearly so: its Kane energy 2|p|²/m is under 0.01 eV. The first transition at that point whose mean Kane energy is 1 eV or more lies 2.08 eV higher.", "Up to 10 eV, the mean ε₂, smoothed, has peaks of 2.1 at 4.4 eV, 11 at 6.6 eV and 7.4 at 8.1 eV.", "Sunlight (AM1.5G) offers 3.6 mA/cm² above the band gap of 2.74 eV, of which a film 500 nm thick on a mirror, with no reflection at its front, absorbs 1.4. With only the radiative loss of a perfect absorber with that gap, a film's efficiency would be 3.1%.", "The remaining notes are on the crystal's structure and ground state.", "The crystal lies 302 meV per atom above another structure of this formula, a measured one (COD 7101265) in space group Fm-3m."]}, "run_times": {"this_property": ["HSE06 single point (2 atoms, 256 k-points): 3 s on 16 vCPUs (AMD EPYC).", "r²SCAN single point with independent-particle optics, 2 runs (2 atoms, 500 k-points): 2 s (1 k-point for the optics, 10 empty bands) and 5 s (15 empty bands) on 4 vCPUs (AMD EPYC).", "Together these used 76 vCPU-seconds."]}}